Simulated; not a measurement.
{"formula": "GdMnO3", "space_group": "P2_12_12_1", "property": "relaxed structure and ground state", "method": {"name": "BLYP", "program": "dft", "in_general": "The crystal is relaxed with density functional theory in a plane-wave PAW code, using BLYP, a GGA functional, with spin. DFT starts from a learned potential's guess (PET-MAD or PET-OMat) where that lies near the starting structure, and from the starting structure too where the guess goes far. A few collinear magnetic orders are tried wherever a moment survives, and the relaxation keeps the starting symmetry unless such an order lowers it. All this is at 0 K, for perfectly ordered crystals, without zero-point energy, spin–orbit coupling, a Hubbard U or long-range dispersion forces."}, "structure": {"cell": {"a": 5.411, "b": 6.113, "c": 7.454}, "sites": [["Gd", "4a", 0.2349, 0.0893, 0.2602], ["Mn", "4a", 0.2436, 0.5154, 0.4949], ["O", "4a", 0.0421, 0.8421, 0.0536], ["O", "4a", 0.0462, 0.8325, 0.4506], ["O", "4a", 0.1409, 0.5358, 0.7487]], "relaxed_in": "BLYP", "starting_structure": "a measured one from the Crystallography Open Database", "before_relaxation": {"space_group": "Pnma", "cell": {"a": 5.866, "b": 7.431, "c": 5.318}, "sites": [["Gd", "4c", 0.0807, 0.25, 0.4834], ["Mn", "4a", 0, 0, 0], ["O", "4c", 0.471, 0.25, 0.603], ["O", "8d", 0.1754, 0.5508, 0.7057]]}}, "values": {"volume_Å3_per_atom": 12.33, "density_g_per_cm3": 7.01, "formation_energy_eV_per_atom": -2.727, "band_gap_eV": 0.96, "least_direct_gap_eV": 1.0, "magnetic_order": "antiferromagnetic", "net_spin_moment_μB_per_formula_unit": 0.0, "largest_atomic_spin_moment_μB": 6.8}, "measured": ["Measured at an unlisted temperature, in space group Pnma: a = 5.866 Å, b = 7.431 Å and c = 5.318 Å (Mori et al., Materials Letters 54, 238, 2002; COD 1531806). The relaxed volume is 6.4% larger. The relaxed crystal is less symmetric than the measured one: its cell's shape differs by strains of up to 2.1%, and its atoms are displaced by up to 0.10 Å."], "notes_on_the_results": {"notes": ["Relaxed GdMnO₃: space group P2_12_12_1, 20 atoms in the primitive cell, 12.33 Å³ per atom, 7.01 g/cm³", "The crystal began in space group Pnma with 20 atoms in the primitive cell, and lost some of that symmetry.", "Neighbours: Gd has 8 O at 2.33 to 2.64 Å [1 more O at 3.30 Å]. Mn has 6 O (4 at 1.91 to 1.98, 1 at 2.24 and 1 at 2.51 Å) [MnO₆ octahedron, uneven bonds, angles 83 to 99°]. O1 has 2 Mn at 1.91 and 2.51 Å and 3 Gd (1 at 2.40, 1 at 2.53 and 1 at 2.56 Å). O2 has 2 Mn at 1.93 and 2.24 Å and 3 Gd (1 at 2.35 and 2 at 2.64 Å). O3 has 2 Mn at 1.96 and 1.98 Å (143° apart) and 2 Gd at 2.33 and 2.39 Å. The shortest Gd–Mn distance is 3.12 Å, Mn–Mn 3.73 Å and Gd–Gd 3.89 Å.", "Formation energy: −2.727 eV per atom, from hcp Gd (space group P6_3/mmc, antiferromagnetic in BLYP, unlike the real metal), α-Mn (space group I-43m, taken as ferrimagnetic, unlike the real metal) and O₂ molecules.", "Magnetism: antiferromagnetic, with no net moment. Mn spins are opposed in half of the Mn–Mn pairs at 3.73 Å and in all at 3.94 Å. Gd spins are opposed in half of the Gd–Gd pairs at 3.89 Å and in half at 3.98 Å. The pairs of Mn spins that O bridges at over 140° are Mn–O–Mn at 3.73 Å (142 to 143°), half opposed; Mn–O–Mn at 3.94 Å (142 to 143°), all opposed; and Mn–O–Mn at 4.23 Å (145°), all parallel. The moments within atomic spheres, whose radii are about 0.4 of each atom's shortest bond and so grow with it, are Gd ±6.79; Mn ±3.03; O3 ±0.04 and 0.00; O1 ±0.06 μB.", "This is the lowest state found from 39 collinear starts. On the structure relaxed from parallel spins, rougher runs with fewer k-points give the states these energies in meV per Gd or Mn atom, by the share of pairs that are opposed: this order (half of Mn–Mn at 3.75 Å, half at 4.07 Å, none at 5.44 Å, all at 6.05 Å, half of Gd–Gd at 3.96 Å and 3/4 of Gd–Mn at 3.14 Å), −32; half of Mn–Mn at 3.75 Å, half at 4.07 Å, all at 5.44 Å, none at 6.05 Å, half of Gd–Gd at 3.96 Å and 3/4 of Gd–Mn at 3.14 Å, −28; half of Mn–Mn at 3.75 Å, half at 4.07 Å, none at 5.44 Å, none at 6.05 Å, none of Gd–Gd at 3.96 Å and 3/4 of Gd–Mn at 3.14 Å, −28; Gd opposed to Mn (none of Mn–Mn at 3.75 Å, none at 4.07 Å, none at 5.44 Å, none at 6.05 Å, none of Gd–Gd at 3.96 Å and all of Gd–Mn at 3.14 Å), −27; all of Mn–Mn at 3.75 Å, all at 4.07 Å, none at 5.44 Å, none at 6.05 Å, all of Gd–Gd at 3.96 Å and half of Gd–Mn at 3.14 Å, −27; parallel, 0. With each relaxed and with the full k-points, this state lies 37 meV per Gd or Mn atom below parallel spins. The list leaves out further states, from −26 up.", "Band gap (BLYP): 0.96 eV, indirect. The least direct gap is 1.00 eV. That is in the zone of the magnetic cell, which is twice as large as the crystal's primitive cell and folds its bands."]}, "run_times": {"this_calculation": ["BLYP single point, 39 runs (20 atoms, spin-polarised): from 22 s (48 k-points, light settings) to 71 s (160 k-points) on 4 vCPUs (Intel Xeon), summing to 24 min.", "BLYP single point, 9 runs (spin-polarised): from 7 s (40 atoms, 24 k-points, light settings) to 48 s (20 atoms, 160 k-points) on 16 vCPUs (AMD EPYC), summing to 3.4 min.", "BLYP relaxation, 4 runs (spin-polarised): from 28 s (20 atoms, 72 k-points, 5 steps) to 61 s (40 atoms, 40 k-points, 8 steps) on 16 vCPUs (AMD EPYC), summing to 2.9 min.", "BLYP single point with band energies, 2 runs (40 atoms, 80 k-points, spin-polarised): 75 s (bands at 30 k-points) and 3.0 min (bands at 111 k-points) on 16 vCPUs (AMD EPYC).", "Together these used 4.4 vCPU-hours."]}}